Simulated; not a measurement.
{"subject": "A step of wet etching: the Si–O bond of Si((CH₂)₃NH₂)(OH)₂–OSiH₃, attacked in water by HF with H₃O⁺, with 3 further water molecules", "context": "The cluster is a free molecule that stands for one site of a low-k film or a silane's monolayer, with no lattice to hold it. The etchant is met in acidified HF. Clusters and etchants are crossed systematically, so this needn't be a workable etch, and one step's rate isn't a film's etch rate.", "cluster_smiles": "NCCC[Si:1](O)(O)[O:2][SiH3]", "etchant_smiles": "[FH:3].[OH3+]", "numbered_atoms": "1 is the centre, 2 leaves it, and 3 or an atom like it attacks. Protons on N, O, S and halogens are free to move, so the names are of the starting forms.", "total_charge": 1, "method": {"search": "A learned potential (OrbMol-v2), with a correction for the solvent that we fitted to DFT, searched at random for the complexes, intermediates and saddles, with protons passing directly or by way of the other molecules. It kept only paths on which the named etchant breaks the named bond, though a water may bind the centre too, and which leave the cluster's other bonds whole. So an attack by another of the molecules, on another bond or on a capping group may be faster. Most of that search ran on a quicker network that we taught to copy the potential, which then refined the lowest. All structures are closed shells, so no path by way of radicals, or of the solid's own electrons and holes, was searched.", "structures_and_vibrations": "B3LYP-D4 in PySCF, in a C-PCM continuum of water with SMD's radii (but at least 2 Å for metals), then converged the lowest candidates, followed each saddle downhill to both its ends by relaxations in short steps, and gave the vibrations, by differences of its forces. Its basis is def2-SVP on H to F, and def2-TZVP on heavier atoms without the main groups' f functions, with diffuse functions on N, chalcogens and halogens. Every structure, vibration and energy here is from DFT or beyond. ", "energies": "Final energies are single points by PySCF, in the def2-TZVPD basis with density fitting, in SMD's continuum of water at 25 °C, with SMD18's radii for Br and I and at least 2 Å for each metal. Elements past Kr have def2's scalar-relativistic core potentials, and there is no other relativity, no spin–orbit coupling and no counterpoise correction. The second continuum is C-PCM, with 1.2 times the van der Waals radii (1.32 Å for H, and at least 2.4 Å for metals) and no surface tensions. The values in a vacuum are on the same structures. There most ions with two or more negative charges don't bind their last electrons, which only the basis holds in. CCSD(T) is a composite estimate of its basis limit in a vacuum, with ωB97M-V's solvation energy added: Hartree–Fock in quadruple zeta, MP2's correlation extrapolated from triple and quadruple zeta (both by PySCF), and Psi4's DLPNO-CCSD(T) less its local MP2 in triple zeta, with its normal cut-offs, but for a tight one on pairs and looser ones on triples. The bases are jun-cc-pV(n+d)Z for H, B to F and Al to Cl, cc-pwCVnZ for the d block, and aug-cc-pwCVnZ less its highest diffuse shell for the heavier p block, with core potentials from Cu on. The d block's outer cores and the heavier p block's d shells are correlated, and other cores are frozen. On 14 small reactions of ours, the local approximation was 0.014 eV (0.6% of their mean size) from canonical CCSD(T) on average, and at most 0.04 eV (3%), and bound every complex a little too weakly.", "charges_and_bond_orders": "Charges, Wiberg's bond orders (both in intrinsic atomic orbitals) and frontier levels are ωB97M-V's in SMD. Atoms are numbered by their lines in that point's own structure, and angles are in degrees.", "free_energies": "A free energy adds to each method's energy the zero-point and thermal terms of a rigid rotor and harmonic oscillator, with Grimme's free-rotor entropy for soft modes, at 1 mol/L. Each state is the lowest arrangement that was found for it, with no symmetry number or entropy of conformers, so values are for one bond. Changes of conformer and of hydrogen bonds, the moves of protons away from an intermediate's centre or within the reactants' and products' complexes, and a metal's uptake of water are all taken to be fast.", "barriers_and_rates": "The barrier is the largest rise in free energy along the path, from the separate reactants, their complex, or any intermediate that is reached before that rise's top. B3LYP-D4, with estimated thermal terms, judges which minima off the path are so reached. But where such a minimum seemed deep enough to raise the barrier, and its way in lay within about 30 kJ/mol of that top, ωB97M-V at 25 °C settles it for all methods. Every method's barrier is along the path that is lowest by ωB97M-V, which needn't be its own lowest. Rates are Eyring's, with no tunnelling or recrossing. The continuum is that of pure water at 25 °C at every temperature, which is a rough stand-in for a hot or concentrated bath, and its own entropy is counted in the energy. Bringing molecules together costs a gas's entropy here, so a barrier from the separate reactants probably grows too fast with temperature, by roughly 15 kJ/mol in 100 K, and these rates give no reliable activation energy."}, "known_errors": "These calculations missed their check against measurements, in every method. On 31 measured rates of molecules in water, ωB97M-V's barriers are 13 kJ/mol (17%) off on average, which is over a hundredfold in rate. It orders 49 of 53 clearly different pairs of molecules' rates rightly, but its differences are about as far off as the measured ones are large. Against 19 etch rates of Si, Ge and their compounds, each taken as one site's barrier, it's 27 kJ/mol (30%) off, and orders only 16 of 21 clear pairs rightly, so it doesn't predict selectivities. Its 22 activation energies are 30 kJ/mol (51%) too low on average. No molecule tested an oxidation, fluoride's attack on Si, or any bond of Si or Ge but Si–O, and nothing tested HfO₂, ZrO₂, a low-k film or any III–V compound but AlN. For Si–O bonds, ωB97M-V's barriers are 13 kJ/mol (19%) too high on average for four methylsiloxanes with H₃O⁺ and OH⁻, but 30 (30%) too low against six etch rates of silica. In our own tests, three new searches in place of the one, with an earlier and less thorough way of following them up, moved 102 barriers by 4 kJ/mol (6%) on average, 13 of them by over 10, and by at most 26. Converging and vibrating the structures again in a triple-zeta basis on every atom moved 21 smaller cases' barriers by 1.2 kJ/mol (1.4%) on average, and by at most 4. The forces leave out the grid's response. Adding it, on a finer grid, moved 34 structures' free energies by 0.3 kJ/mol on average (0.4% of a typical barrier), and by at most 3.", "separate_reactants": {"about": "The zero of every level is the cluster alone at 1 mol/L, and the etchant together with its waters at 1 mol/L, each in the continuum. That leaves out the coming together of HF and H₃O⁺ from a dilute bath, whose free energy is +21 kJ/mol by ωB97M-V at 1 mol/L, from three waters round each.", "cluster": {"centre": "Si5", "centre's_charge": 1.84, "centre's_neighbours": [{"atoms": "Si5–O8", "group": "O(Si), which leaves", "length_ang": 1.643, "bond_order": 0.7, "charge": -1.02, "hydrogen_bonds_accepted": 0}, {"atoms": "Si5–C4", "group": "CH₂(C)", "length_ang": 1.858, "bond_order": 0.76, "charge": -0.76, "angle_from_the_leaving_atom": 109}, {"atoms": "Si5–O6", "group": "OH", "length_ang": 1.652, "bond_order": 0.75, "charge": -0.91, "hydrogen_bonds_accepted": 0, "angle_from_the_leaving_atom": 103}, {"atoms": "Si5–O7", "group": "OH", "length_ang": 1.636, "bond_order": 0.78, "charge": -0.97, "hydrogen_bonds_accepted": 0, "angle_from_the_leaving_atom": 111}], "highest_filled_eV": -9.745, "lowest_empty_eV": 0.86}, "etchant_with_its_waters": {"molecules": "HF + H₃O⁺ + 3 H₂O", "highest_filled_eV": -12.274, "imaginary_modes_counted_as_real_per_cm": ["30i"]}}, "mechanism": "associative: the centre takes a new group, and the bond breaks afterwards", "lowest_path_found": [{"point": "the reactants' complex", "molecules": "Si₂C₃H₁₄NO₃⁺ + F⁻ + H₃O⁺ + 3 H₂O", "free_energy_at_25_C_kJ_per_mol": {"ωB97M-V": -44.9, "PBE0-D3(BJ)": -41.4, "r²SCAN-D4": -42.9, "LC-ωPBE-D3(BJ)": -41.8, "ωB97M-V in C-PCM": -47.3}, "energy_without_thermal_terms_by_ωB97M-V_kJ_per_mol": -123.8, "centre": "Si5", "centre's_charge": 1.84, "centre's_neighbours": [{"atoms": "Si5–O8", "group": "O(Si), which leaves", "length_ang": 1.633, "bond_order": 0.73, "charge": -1.01, "hydrogen_bonds_accepted": 0}, {"atoms": "Si5–C4", "group": "CH₂(C)", "length_ang": 1.85, "bond_order": 0.77, "charge": -0.75, "angle_from_the_leaving_atom": 114}, {"atoms": "Si5–O6", "group": "OH", "length_ang": 1.633, "bond_order": 0.79, "charge": -0.94, "hydrogen_bonds_accepted": 0, "angle_from_the_leaving_atom": 105}, {"atoms": "Si5–O7", "group": "OH", "length_ang": 1.664, "bond_order": 0.71, "charge": -0.88, "hydrogen_bonds_accepted": 1, "angle_from_the_leaving_atom": 109}]}, {"point": "saddle 1", "what": "Between the two ends of its descents, Si5–F10 forms.", "unstable_mode_per_cm": "139i", "that_mode_mostly_changes": ["Si5–F10"], "free_energy_at_25_C_kJ_per_mol": {"ωB97M-V": -1.0, "PBE0-D3(BJ)": 6.5, "r²SCAN-D4": 1.2, "LC-ωPBE-D3(BJ)": 4.3, "ωB97M-V in C-PCM": -8.3}, "energy_without_thermal_terms_by_ωB97M-V_kJ_per_mol": -82.4, "centre": "Si5", "centre's_charge": 1.79, "centre's_neighbours": [{"atoms": "Si5–O8", "group": "O(Si), which leaves", "length_ang": 1.681, "bond_order": 0.65, "charge": -1.03, "hydrogen_bonds_accepted": 0}, {"atoms": "Si5–C4", "group": "CH₂(C)", "length_ang": 1.868, "bond_order": 0.78, "charge": -0.72, "angle_from_the_leaving_atom": 103}, {"atoms": "Si5–O6", "group": "OH", "length_ang": 1.666, "bond_order": 0.72, "charge": -0.86, "hydrogen_bonds_accepted": 1, "angle_from_the_leaving_atom": 97}, {"atoms": "Si5–O7", "group": "OH", "length_ang": 1.687, "bond_order": 0.67, "charge": -0.85, "hydrogen_bonds_accepted": 1, "angle_from_the_leaving_atom": 96}, {"atoms": "Si5–F10", "group": "F", "length_ang": 2.204, "bond_order": 0.21, "charge": -0.65, "hydrogen_bonds_accepted": 2, "angle_from_the_leaving_atom": 173}]}, {"point": "intermediate 1", "what": "an adduct", "molecules": "Si₂C₃H₁₄NO₃F + H₃O⁺ + 3 H₂O", "free_energy_at_25_C_kJ_per_mol": {"ωB97M-V": -11.1, "PBE0-D3(BJ)": -2.3, "r²SCAN-D4": -6.0, "LC-ωPBE-D3(BJ)": -5.6, "ωB97M-V in C-PCM": -15.9}, "energy_without_thermal_terms_by_ωB97M-V_kJ_per_mol": -96.4, "centre": "Si5", "centre's_charge": 1.8, "centre's_neighbours": [{"atoms": "Si5–O8", "group": "O(Si), which leaves", "length_ang": 1.788, "bond_order": 0.5, "charge": -1.01, "hydrogen_bonds_accepted": 1}, {"atoms": "Si5–C4", "group": "CH₂(C)", "length_ang": 1.89, "bond_order": 0.74, "charge": -0.73, "angle_from_the_leaving_atom": 95}, {"atoms": "Si5–O6", "group": "OH", "length_ang": 1.69, "bond_order": 0.7, "charge": -0.91, "hydrogen_bonds_accepted": 0, "angle_from_the_leaving_atom": 89}, {"atoms": "Si5–O7", "group": "OH", "length_ang": 1.704, "bond_order": 0.65, "charge": -0.86, "hydrogen_bonds_accepted": 1, "angle_from_the_leaving_atom": 89}, {"atoms": "Si5–F10", "group": "F", "length_ang": 1.78, "bond_order": 0.45, "charge": -0.68, "hydrogen_bonds_accepted": 0, "angle_from_the_leaving_atom": 174}]}, {"point": "saddle 2", "what": "Between the two ends of its descents, H35 moves from O13 to O8.", "unstable_mode_per_cm": "589i", "that_mode_mostly_changes": ["O8–H35", "O13–H35"], "free_energy_at_25_C_kJ_per_mol": {"ωB97M-V": -21.2, "PBE0-D3(BJ)": -10.0, "r²SCAN-D4": -14.5, "LC-ωPBE-D3(BJ)": -14.9, "ωB97M-V in C-PCM": -26.9}, "energy_without_thermal_terms_by_ωB97M-V_kJ_per_mol": -98.1, "note": "By ωB97M-V, with the thermal terms, it lies under a neighbouring minimum, and so is no barrier from that side.", "centre": "Si5", "centre's_charge": 1.82, "centre's_neighbours": [{"atoms": "Si5–O8", "group": "O(Si), which leaves", "length_ang": 1.883, "bond_order": 0.41, "charge": -0.93, "hydrogen_bonds_accepted": 1}, {"atoms": "Si5–C4", "group": "CH₂(C)", "length_ang": 1.876, "bond_order": 0.74, "charge": -0.73, "angle_from_the_leaving_atom": 94}, {"atoms": "Si5–O6", "group": "OH", "length_ang": 1.678, "bond_order": 0.72, "charge": -0.9, "hydrogen_bonds_accepted": 0, "angle_from_the_leaving_atom": 86}, {"atoms": "Si5–O7", "group": "OH", "length_ang": 1.693, "bond_order": 0.68, "charge": -0.87, "hydrogen_bonds_accepted": 1, "angle_from_the_leaving_atom": 87}, {"atoms": "Si5–F10", "group": "F", "length_ang": 1.745, "bond_order": 0.48, "charge": -0.66, "hydrogen_bonds_accepted": 0, "angle_from_the_leaving_atom": 173}], "other_changing_bonds": [{"atoms": "O8–H35", "length_ang": 1.22, "bond_order": 0.4}, {"atoms": "O13–H35", "length_ang": 1.198, "bond_order": 0.43}]}, {"point": "intermediate 2", "what": "an adduct", "molecules": "Si₂C₃H₁₅NO₃F⁺ + 4 H₂O", "free_energy_at_25_C_kJ_per_mol": {"ωB97M-V": -29.4, "PBE0-D3(BJ)": -13.6, "r²SCAN-D4": -15.2, "LC-ωPBE-D3(BJ)": -18.7, "ωB97M-V in C-PCM": -40.3}, "energy_without_thermal_terms_by_ωB97M-V_kJ_per_mol": -107.7, "centre": "Si5", "centre's_charge": 1.84, "centre's_neighbours": [{"atoms": "Si5–O8", "group": "OH(Si), which leaves", "length_ang": 2.101, "bond_order": 0.27, "charge": -0.85, "hydrogen_bonds_accepted": 0}, {"atoms": "Si5–C4", "group": "CH₂(C)", "length_ang": 1.865, "bond_order": 0.77, "charge": -0.73, "angle_from_the_leaving_atom": 86}, {"atoms": "Si5–O6", "group": "OH", "length_ang": 1.663, "bond_order": 0.73, "charge": -0.89, "hydrogen_bonds_accepted": 0, "angle_from_the_leaving_atom": 79}, {"atoms": "Si5–O7", "group": "OH", "length_ang": 1.675, "bond_order": 0.7, "charge": -0.88, "hydrogen_bonds_accepted": 1, "angle_from_the_leaving_atom": 84}, {"atoms": "Si5–F10", "group": "F", "length_ang": 1.686, "bond_order": 0.54, "charge": -0.63, "hydrogen_bonds_accepted": 0, "angle_from_the_leaving_atom": 173}]}, {"point": "saddle 3", "what": "Between the two ends of its descents, Si5–O8 breaks.", "unstable_mode_per_cm": "133i", "that_mode_mostly_changes": ["Si5–O8"], "free_energy_at_25_C_kJ_per_mol": {"ωB97M-V": -23.4, "PBE0-D3(BJ)": -7.9, "r²SCAN-D4": -8.5, "LC-ωPBE-D3(BJ)": -11.8, "ωB97M-V in C-PCM": -37.5}, "energy_without_thermal_terms_by_ωB97M-V_kJ_per_mol": -99.5, "centre": "Si5", "centre's_charge": 1.84, "centre's_neighbours": [{"atoms": "Si5–O8", "group": "OH(Si), which leaves", "length_ang": 2.316, "bond_order": 0.18, "charge": -0.88, "hydrogen_bonds_accepted": 0}, {"atoms": "Si5–C4", "group": "CH₂(C)", "length_ang": 1.863, "bond_order": 0.79, "charge": -0.74, "angle_from_the_leaving_atom": 86}, {"atoms": "Si5–O6", "group": "OH", "length_ang": 1.653, "bond_order": 0.75, "charge": -0.89, "hydrogen_bonds_accepted": 0, "angle_from_the_leaving_atom": 77}, {"atoms": "Si5–O7", "group": "OH", "length_ang": 1.663, "bond_order": 0.71, "charge": -0.87, "hydrogen_bonds_accepted": 1, "angle_from_the_leaving_atom": 80}, {"atoms": "Si5–F10", "group": "F", "length_ang": 1.667, "bond_order": 0.56, "charge": -0.62, "hydrogen_bonds_accepted": 0, "angle_from_the_leaving_atom": 174}]}, {"point": "the products' complex", "molecules": "SiC₃H₁₁NO₂F⁺ + SiH₄O + 4 H₂O", "free_energy_at_25_C_kJ_per_mol": {"ωB97M-V": -51.3, "PBE0-D3(BJ)": -47.1, "r²SCAN-D4": -46.6, "LC-ωPBE-D3(BJ)": -42.1, "ωB97M-V in C-PCM": -62.7}, "energy_without_thermal_terms_by_ωB97M-V_kJ_per_mol": -132.0, "centre": "Si5", "centre's_charge": 1.88, "centre's_neighbours": [{"atoms": "Si5–O8", "group": "OH(Si), which leaves", "length_ang": 5.15, "bond_order": 0, "charge": -0.88, "hydrogen_bonds_accepted": 2}, {"atoms": "Si5–C4", "group": "CH₂(C)", "length_ang": 1.848, "bond_order": 0.79, "charge": -0.76}, {"atoms": "Si5–O6", "group": "OH", "length_ang": 1.633, "bond_order": 0.77, "charge": -0.92, "hydrogen_bonds_accepted": 1}, {"atoms": "Si5–O7", "group": "OH", "length_ang": 1.638, "bond_order": 0.76, "charge": -0.91, "hydrogen_bonds_accepted": 1}, {"atoms": "Si5–F10", "group": "F", "length_ang": 1.618, "bond_order": 0.63, "charge": -0.58, "hydrogen_bonds_accepted": 0}]}], "barrier": {"at_25_C_kJ_per_mol": {"ωB97M-V": 43.9, "PBE0-D3(BJ)": 47.9, "r²SCAN-D4": 44.1, "LC-ωPBE-D3(BJ)": 46.1, "ωB97M-V in C-PCM": 39.1}, "range_over_the_methods_kJ_per_mol": 8.8, "that_range_as_percent_of_ωB97M-V's_barrier": 20, "by_ωB97M-V_it_runs": "from the reactants' complex to saddle 1", "its_parts_by_ωB97M-V_kJ_per_mol": {"energy_in_a_vacuum": -12.7, "the_continuum": 54.1, "zero_point_energy": 0.5, "thermal_enthalpy": -2.1, "minus_T_times_entropy": 4.0}, "the_same_rise_by_the_structures'_B3LYP-D4_kJ_per_mol": 52.2}, "rates": [{"celsius": 25, "barrier_by_ωB97M-V_kJ_per_mol": 43.9, "log10_of_the_rate_per_second_with_1_mol_per_L_of_etchant_with_its_parts_together": {"ωB97M-V": 5.1, "PBE0-D3(BJ)": 4.4, "r²SCAN-D4": 5.1, "LC-ωPBE-D3(BJ)": 4.7, "ωB97M-V in C-PCM": 6.0}}, {"celsius": 80, "barrier_by_ωB97M-V_kJ_per_mol": 44.9, "log10_of_the_rate_per_second_with_1_mol_per_L_of_etchant_with_its_parts_together": {"ωB97M-V": 6.2, "PBE0-D3(BJ)": 5.6, "r²SCAN-D4": 6.2, "LC-ωPBE-D3(BJ)": 5.9, "ωB97M-V in C-PCM": 7.0}}], "another_path": {"mechanism": "associative: the centre takes a new group, and the bond breaks afterwards", "points": ["the reactants' complex", {"point": "saddle 4", "what": "Between the two ends of its descents, Si5–F10 forms and H24 moves from O13 to O7.", "unstable_mode_per_cm": "96i", "that_mode_mostly_changes": ["Si5–F10"], "free_energy_at_25_C_kJ_per_mol": {"ωB97M-V": 10.6, "PBE0-D3(BJ)": 17.2, "r²SCAN-D4": 13.2, "LC-ωPBE-D3(BJ)": 13.4, "ωB97M-V in C-PCM": 0.7}, "energy_without_thermal_terms_by_ωB97M-V_kJ_per_mol": -66.1, "centre": "Si5", "centre's_charge": 1.81, "centre's_neighbours": [{"atoms": "Si5–O8", "group": "O(Si), which leaves", "length_ang": 1.626, "bond_order": 0.75, "charge": -1.0, "hydrogen_bonds_accepted": 0}, {"atoms": "Si5–C4", "group": "CH₂(C)", "length_ang": 1.852, "bond_order": 0.81, "charge": -0.73, "angle_from_the_leaving_atom": 120}, {"atoms": "Si5–O6", "group": "OH", "length_ang": 1.652, "bond_order": 0.74, "charge": -0.88, "hydrogen_bonds_accepted": 1, "angle_from_the_leaving_atom": 114}, {"atoms": "Si5–O7", "group": "OH₂", "length_ang": 1.725, "bond_order": 0.58, "charge": -0.74, "hydrogen_bonds_accepted": 0, "angle_from_the_leaving_atom": 99}, {"atoms": "Si5–F10", "group": "F", "length_ang": 2.532, "bond_order": 0.11, "charge": -0.73, "hydrogen_bonds_accepted": 1, "angle_from_the_leaving_atom": 80}], "other_changing_bonds": [{"atoms": "O7–H24", "length_ang": 1.072, "bond_order": 0.57}, {"atoms": "O13–H24", "length_ang": 1.405, "bond_order": 0.26}]}, {"point": "intermediate 3", "what": "an adduct", "molecules": "Si₂C₃H₁₅NO₃F⁺ + 4 H₂O", "free_energy_at_25_C_kJ_per_mol": {"ωB97M-V": -34.9, "PBE0-D3(BJ)": -20.4, "r²SCAN-D4": -23.8, "LC-ωPBE-D3(BJ)": -27.4, "ωB97M-V in C-PCM": -46.5}, "energy_without_thermal_terms_by_ωB97M-V_kJ_per_mol": -117.7, "centre": "Si5", "centre's_charge": 1.8, "centre's_neighbours": [{"atoms": "Si5–O8", "group": "O(Si), which leaves", "length_ang": 1.66, "bond_order": 0.7, "charge": -1.01, "hydrogen_bonds_accepted": 0}, {"atoms": "Si5–C4", "group": "CH₂(C)", "length_ang": 1.876, "bond_order": 0.77, "charge": -0.72, "angle_from_the_leaving_atom": 124}, {"atoms": "Si5–O6", "group": "OH", "length_ang": 1.678, "bond_order": 0.71, "charge": -0.86, "hydrogen_bonds_accepted": 1, "angle_from_the_leaving_atom": 118}, {"atoms": "Si5–O7", "group": "OH₂", "length_ang": 1.896, "bond_order": 0.41, "charge": -0.72, "hydrogen_bonds_accepted": 0, "angle_from_the_leaving_atom": 86}, {"atoms": "Si5–F10", "group": "F", "length_ang": 1.764, "bond_order": 0.45, "charge": -0.63, "hydrogen_bonds_accepted": 1, "angle_from_the_leaving_atom": 91}]}, {"point": "saddle 5", "what": "Between the two ends of its descents, H30 moves from O7 to O11.", "unstable_mode_per_cm": "528i", "that_mode_mostly_changes": ["O7–H30", "O11–H30"], "free_energy_at_25_C_kJ_per_mol": {"ωB97M-V": -14.9, "PBE0-D3(BJ)": -2.4, "r²SCAN-D4": -10.7, "LC-ωPBE-D3(BJ)": -7.7, "ωB97M-V in C-PCM": -19.3}, "energy_without_thermal_terms_by_ωB97M-V_kJ_per_mol": -90.9, "note": "By ωB97M-V, with the thermal terms, it lies under a neighbouring minimum, and so is no barrier from that side.", "centre": "Si5", "centre's_charge": 1.82, "centre's_neighbours": [{"atoms": "Si5–O8", "group": "O(Si), which leaves", "length_ang": 1.778, "bond_order": 0.52, "charge": -1.02, "hydrogen_bonds_accepted": 1}, {"atoms": "Si5–C4", "group": "CH₂(C)", "length_ang": 1.881, "bond_order": 0.73, "charge": -0.73, "angle_from_the_leaving_atom": 94}, {"atoms": "Si5–O6", "group": "OH", "length_ang": 1.681, "bond_order": 0.73, "charge": -0.9, "hydrogen_bonds_accepted": 0, "angle_from_the_leaving_atom": 90}, {"atoms": "Si5–O7", "group": "OH", "length_ang": 1.738, "bond_order": 0.58, "charge": -0.78, "hydrogen_bonds_accepted": 1, "angle_from_the_leaving_atom": 87}, {"atoms": "Si5–F10", "group": "F", "length_ang": 1.757, "bond_order": 0.46, "charge": -0.67, "hydrogen_bonds_accepted": 0, "angle_from_the_leaving_atom": 173}], "other_changing_bonds": [{"atoms": "O7–H30", "length_ang": 1.231, "bond_order": 0.39}, {"atoms": "O11–H30", "length_ang": 1.189, "bond_order": 0.44}]}, "intermediate 1", "saddle 2", "intermediate 2", "saddle 3", "the products' complex"], "barrier_at_25_C_kJ_per_mol": {"ωB97M-V": 55.5, "PBE0-D3(BJ)": 58.6, "r²SCAN-D4": 56.1, "LC-ωPBE-D3(BJ)": 55.2, "ωB97M-V in C-PCM": 48.1}}, "net_reaction": {"about": "That bond's reaction with the neutral reagent, between separate molecules in the continuum with no explicit water, each at 1 mol/L but for water, which is pure. Against eight measured equilibria, ωB97M-V's net reactions are 28 kJ/mol (109%) too favourable for the four in which HF replaces a borate's OH, and 6 (47%) off on average for the rest. Against the NBS tables (Wagman et al., J. Phys. Chem. Ref. Data 11, Suppl. 2, 1982), ωB97M-V in SMD hydrates a lone HF 14 kJ/mol (43%) too weakly, and a water 4 kJ/mol (16%) too strongly, which by itself makes the side with HF too high.", "smiles": "F + NCCC[Si](O)(O)O[SiH3] >> NCCC[Si](O)(O)F + O[SiH3]", "free_energy_at_25_C_kJ_per_mol": {"ωB97M-V": -34.3, "PBE0-D3(BJ)": -32.6, "r²SCAN-D4": -37.7, "LC-ωPBE-D3(BJ)": -31.2, "CCSD(T)": -32.1, "ωB97M-V in C-PCM": -32.0}, "energy_without_thermal_terms_by_ωB97M-V_kJ_per_mol": -27.2}, "other_saddles_or_held_points": {"about": "These are the structures' own B3LYP-D4 energies, with no thermal terms, above the reactants' complex. None is on the paths above.", "list": [{"between": ["the products' complex", "intermediate 1"], "is_a_saddle": true, "energy_kJ_per_mol": 55.7, "changing_bonds_ang": ["Si–O 1.94", "O–H 1.21", "O–H 1.21"]}]}, "starts_in_the_search": 10912, "series": ["Si(OH)₂R–OSiH₃, in which what changes is the group R on the centre", "Si((CH₂)₃NH₂)(OH)₂–OSiH₃ with each etchant"], "structures_ang": {"the separate cluster": ["N -1.645 1.222 -0.541", "C -1.725 1.026 0.921", "C -0.429 0.479 1.525", "C -0.115 -1.003 1.228", "Si 0.409 -1.446 -0.498", "O 0.758 -3.052 -0.661", "O -0.729 -1.025 -1.596", "O 1.846 -0.723 -0.836", "Si 2.618 0.637 -1.335", "H -0.970 1.961 -0.756", "H -2.544 1.548 -0.900", "H -2.550 0.322 1.120", "H -1.980 1.973 1.430", "H 0.413 1.124 1.210", "H -0.506 0.608 2.617", "H -0.988 -1.626 1.496", "H 0.703 -1.336 1.892", "H 0.031 -3.684 -0.559", "H -1.173 -0.143 -1.300", "H 3.622 0.272 -2.364", "H 3.306 1.265 -0.182", "H 1.648 1.602 -1.910"], "the reactants' complex": ["N -0.411 0.110 2.635", "C -0.992 1.370 2.065", "C -0.372 1.706 0.714", "C -0.586 0.637 -0.372", "Si 0.581 0.740 -1.803", "O 0.417 -0.495 -2.859", "O 2.090 0.732 -1.100", "O 0.410 2.096 -2.696", "Si 0.456 3.736 -2.807", "F 0.344 -2.778 -1.639", "O -1.470 -2.331 1.597", "O -2.240 -2.504 -0.979", "O 0.955 -2.736 0.682", "O 2.185 -0.534 1.344", "H -0.536 0.073 3.653", "H 0.603 0.030 2.432", "H -2.078 1.220 1.995", "H -0.794 2.173 2.787", "H 0.703 1.889 0.874", "H -0.800 2.667 0.388", "H -0.435 -0.375 0.036", "H -1.626 0.658 -0.739", "H -0.861 -0.746 2.244", "H 2.878 0.685 -1.662", "H -0.760 4.316 -2.187", "H 0.505 4.101 -4.242", "H 1.659 4.260 -2.115", "H 1.479 -1.899 0.920", "H -1.898 -2.982 2.174", "H -1.901 -2.411 0.703", "H 3.085 -0.641 1.689", "H -1.324 -2.657 -1.317", "H -2.742 -3.294 -1.231", "H 0.733 -2.741 -0.374", "H 0.058 -2.646 1.137", "H 0.410 -1.405 -2.450", "H 2.271 -0.021 0.504"], "saddle 1": ["N 0.183 -2.558 1.775", "C 0.615 -1.904 3.046", "C 0.278 -0.419 3.104", "C 1.010 0.477 2.079", "Si 0.206 0.668 0.404", "O 1.120 1.248 -0.862", "O -1.044 -0.396 0.014", "O -0.767 2.023 0.609", "Si -0.752 3.632 0.883", "F 1.354 -1.142 -0.108", "O -0.255 2.426 -2.933", "O 1.256 -2.234 -2.440", "O -1.593 0.337 -3.965", "O -1.191 -1.548 -2.316", "H -0.829 -2.464 1.628", "H 0.401 -3.561 1.786", "H 1.701 -2.063 3.124", "H 0.126 -2.441 3.870", "H 0.555 -0.099 4.121", "H -0.816 -0.289 3.038", "H 2.054 0.145 1.971", "H 1.055 1.498 2.493", "H 1.771 0.605 -1.184", "H -1.916 0.006 0.157", "H -2.147 4.135 0.820", "H -0.193 3.932 2.228", "H 0.065 4.344 -0.132", "H 0.666 -2.118 0.945", "H -2.530 0.583 -4.019", "H 0.295 2.050 -2.206", "H 0.373 2.837 -3.546", "H 1.410 -1.870 -1.521", "H -0.231 -1.894 -2.472", "H -1.373 -0.783 -2.996", "H -1.120 1.144 -3.617", "H -1.161 -1.122 -1.395", "H 1.424 -3.187 -2.383"], "intermediate 1": ["N -0.677 1.393 -1.921", "C -1.222 0.001 -1.892", "C -2.475 -0.121 -1.034", "C -2.274 0.078 0.480", "Si -1.248 -1.223 1.388", "O -1.655 -1.659 2.970", "O 0.028 -2.025 0.593", "O -0.058 -0.064 2.051", "Si 0.873 -0.195 3.396", "F -2.323 -2.516 0.803", "O 2.661 0.971 -0.643", "O 0.631 1.968 0.539", "O 2.565 -1.365 0.280", "O 1.916 1.043 -3.175", "H -1.370 2.062 -2.276", "H 0.161 1.433 -2.531", "H -1.437 -0.270 -2.935", "H -0.411 -0.643 -1.530", "H -2.887 -1.124 -1.225", "H -3.225 0.594 -1.417", "H -3.271 0.040 0.955", "H -1.895 1.090 0.684", "H -2.287 -2.390 3.005", "H -0.263 -2.804 0.098", "H 1.407 -1.567 3.587", "H 0.142 0.201 4.628", "H 2.023 0.734 3.236", "H 0.331 1.233 1.157", "H 2.427 0.972 -1.623", "H 2.645 -0.021 -0.301", "H -0.363 1.714 -0.981", "H 1.894 1.447 -0.152", "H 0.692 2.780 1.063", "H 1.604 -1.631 0.393", "H 2.963 -2.037 -0.294", "H 2.383 1.699 -3.718", "H 1.999 0.204 -3.658"], "saddle 2": ["N -0.707 1.896 2.021", "C -0.498 2.736 0.800", "C 0.090 1.923 -0.347", "C -0.864 0.887 -0.969", "Si 0.010 -0.252 -2.176", "O -0.843 -1.214 -3.254", "O 1.695 -0.394 -2.078", "O -0.069 -1.733 -1.014", "Si 0.033 -3.322 -1.510", "F 0.182 1.001 -3.378", "O 1.505 0.060 2.312", "O 3.147 -0.372 0.234", "O -0.349 -1.577 1.379", "O -2.649 -0.281 1.967", "H -0.946 2.478 2.832", "H -1.473 1.203 1.912", "H 0.187 3.545 1.092", "H -1.469 3.179 0.537", "H 1.011 1.440 0.016", "H 0.412 2.641 -1.118", "H -1.366 0.302 -0.189", "H -1.662 1.417 -1.517", "H -0.936 -0.817 -4.133", "H 2.149 0.236 -2.658", "H -1.281 -3.849 -1.945", "H 0.483 -4.099 -0.328", "H 1.024 -3.473 -2.598", "H 1.951 -0.213 3.128", "H 2.175 -0.039 1.579", "H -3.094 -0.503 2.801", "H 0.354 -0.986 1.785", "H 2.604 -0.391 -0.594", "H 3.812 0.317 0.082", "H -1.226 -1.163 1.601", "H -0.207 -1.600 0.190", "H 0.153 1.357 2.252", "H -3.337 -0.338 1.285"], "intermediate 2": ["N -0.993 2.167 1.754", "C -1.101 2.787 0.397", "C -0.168 2.128 -0.614", "C -0.455 0.641 -0.848", "Si 0.702 -0.270 -1.993", "O 0.156 -0.947 -3.410", "O 2.087 -0.903 -1.296", "O -0.196 -2.021 -1.259", "Si -0.686 -3.330 -2.190", "F 1.479 1.030 -2.735", "O 2.101 -0.991 1.509", "O -2.219 -0.368 2.102", "O -0.268 -2.183 1.354", "O 1.770 1.665 2.383", "H -1.457 2.752 2.458", "H -1.442 1.221 1.810", "H -0.855 3.851 0.511", "H -2.153 2.705 0.088", "H 0.873 2.271 -0.280", "H -0.268 2.694 -1.553", "H -0.425 0.102 0.109", "H -1.484 0.506 -1.226", "H 0.428 -0.491 -4.220", "H 2.892 -0.415 -1.529", "H 0.425 -3.820 -3.031", "H -1.863 -2.980 -3.012", "H -1.065 -4.381 -1.213", "H 2.003 -0.061 1.812", "H 2.172 -0.936 0.530", "H 2.043 1.777 3.308", "H -0.254 -3.072 1.740", "H -1.561 -1.058 1.847", "H -2.954 -0.487 1.482", "H 0.626 -1.774 1.546", "H -0.241 -2.130 -0.256", "H 0.003 2.058 2.043", "H 2.346 2.263 1.880"], "saddle 3": ["N -0.643 1.346 -1.915", "C -1.285 -0.001 -1.937", "C -2.534 -0.073 -1.066", "C -2.300 0.031 0.455", "Si -1.470 -1.442 1.238", "O -1.638 -1.653 2.868", "O -0.073 -2.038 0.560", "O 0.063 0.066 2.100", "Si 0.893 -0.175 3.519", "F -2.494 -2.651 0.720", "O 2.945 1.054 -0.768", "O 0.784 1.983 0.467", "O 2.593 -1.359 0.474", "O 1.814 1.085 -3.364", "H -1.292 2.076 -2.232", "H 0.188 1.355 -2.544", "H -1.539 -0.210 -2.985", "H -0.518 -0.721 -1.622", "H -3.035 -1.024 -1.308", "H -3.227 0.724 -1.386", "H -3.286 0.082 0.950", "H -1.796 0.971 0.712", "H -2.184 -2.408 3.134", "H -0.188 -2.856 0.051", "H 1.315 -1.588 3.629", "H 0.054 0.185 4.686", "H 2.091 0.701 3.497", "H 0.355 0.810 1.493", "H 2.628 1.000 -1.695", "H 2.859 0.139 -0.401", "H -0.289 1.616 -0.973", "H 1.659 1.743 0.042", "H 0.884 2.872 0.839", "H 1.634 -1.582 0.524", "H 3.013 -2.137 0.077", "H 2.145 1.797 -3.934", "H 1.875 0.282 -3.904"], "the products' complex": ["N 0.641 -1.903 0.739", "C 0.478 -2.414 2.138", "C -0.138 -1.394 3.091", "C -1.630 -1.056 2.883", "Si -2.094 -0.045 1.407", "O -2.017 -0.999 0.083", "O -1.225 1.331 1.229", "O 1.566 1.544 -1.848", "Si 2.766 2.380 -2.638", "F -3.611 0.490 1.578", "O 0.640 -0.790 -2.637", "O -1.093 2.459 -1.423", "O -1.946 0.075 -2.344", "O 1.372 0.857 0.782", "H 1.110 -0.971 0.726", "H -0.274 -1.783 0.265", "H -0.130 -3.328 2.078", "H 1.483 -2.688 2.486", "H 0.472 -0.475 3.083", "H -0.018 -1.824 4.097", "H -2.227 -1.985 2.864", "H -1.981 -0.489 3.763", "H -2.062 -0.615 -0.839", "H -0.237 1.232 1.143", "H 4.022 1.590 -2.674", "H 2.973 3.628 -1.869", "H 2.353 2.698 -4.027", "H -1.740 1.025 -2.124", "H 1.548 1.183 -0.134", "H -0.326 -0.590 -2.669", "H 1.268 0.651 -2.206", "H -1.242 2.233 -0.482", "H -2.710 0.078 -2.940", "H 1.201 -2.551 0.174", "H 0.881 -1.048 -3.540", "H -0.141 2.267 -1.563", "H 2.068 1.226 1.346"], "saddle 4": ["N -0.884 3.749 0.619", "C -1.641 3.136 -0.512", "C -2.396 1.876 -0.094", "C -1.602 0.837 0.722", "Si -0.046 0.123 0.015", "O 1.040 -0.437 1.127", "O -0.549 -1.366 -0.696", "O 0.634 0.816 -1.290", "Si 1.916 1.779 -1.700", "F 1.041 2.136 1.100", "O 1.246 -2.667 -1.910", "O 2.393 -2.756 0.548", "O -1.654 -3.076 0.711", "O 0.473 -4.518 1.431", "H -0.503 4.663 0.348", "H -1.486 3.907 1.436", "H -2.345 3.887 -0.896", "H -0.907 2.929 -1.300", "H -2.782 1.420 -1.020", "H -3.279 2.174 0.495", "H -1.350 1.242 1.714", "H -2.266 -0.021 0.919", "H 1.443 0.340 1.568", "H -1.067 -2.095 -0.105", "H 1.566 3.211 -1.572", "H 3.113 1.454 -0.894", "H 2.202 1.488 -3.127", "H 2.046 -1.880 0.843", "H 0.158 -1.875 -1.270", "H 1.854 -2.773 -1.136", "H 1.738 -2.149 -2.567", "H -0.052 3.117 0.904", "H 3.328 -2.782 0.802", "H -0.904 -3.669 1.009", "H -2.261 -3.639 0.205", "H 1.232 -3.937 1.183", "H 0.551 -4.645 2.389"], "intermediate 3": ["N -1.059 3.843 0.566", "C -1.639 3.116 -0.608", "C -2.351 1.830 -0.200", "C -1.571 0.885 0.737", "Si 0.161 0.391 0.209", "O 1.063 -0.590 1.230", "O -0.510 -1.174 -0.624", "O 0.807 0.761 -1.275", "Si 2.035 1.705 -1.828", "F 0.871 1.842 0.918", "O 1.255 -2.588 -2.000", "O 2.283 -2.911 0.505", "O -1.685 -2.984 0.860", "O 0.365 -4.730 1.231", "H -0.679 4.757 0.288", "H -1.760 4.014 1.299", "H -2.334 3.806 -1.103", "H -0.802 2.928 -1.291", "H -2.603 1.310 -1.137", "H -3.311 2.095 0.276", "H -1.488 1.343 1.737", "H -2.177 -0.023 0.877", "H 1.596 -0.097 1.873", "H -0.977 -1.852 -0.038", "H 1.673 3.143 -1.763", "H 3.277 1.478 -1.050", "H 2.271 1.333 -3.244", "H 1.907 -2.050 0.820", "H 0.137 -1.675 -1.207", "H 1.813 -2.775 -1.207", "H 1.811 -2.051 -2.586", "H -0.281 3.294 0.977", "H 3.208 -2.928 0.792", "H -0.974 -3.646 1.067", "H -1.961 -2.626 1.718", "H 1.136 -4.143 1.036", "H 0.497 -5.031 2.142"], "saddle 5": ["N -2.460 2.099 0.643", "C -2.476 0.834 1.452", "C -1.183 0.053 1.264", "C 0.097 0.799 1.694", "Si 1.633 0.058 0.902", "O 3.200 0.513 1.307", "O 1.370 -1.191 -0.278", "O 1.651 1.217 -0.446", "Si 2.892 1.827 -1.324", "F 1.711 -1.234 2.090", "O 0.012 -0.888 -2.254", "O -1.660 -2.792 -1.527", "O -0.767 1.619 -1.620", "O 0.233 -3.596 0.358", "H -1.920 2.839 1.109", "H -3.408 2.467 0.500", "H -2.646 1.123 2.499", "H -3.338 0.249 1.103", "H -1.131 -0.244 0.205", "H -1.280 -0.886 1.831", "H 0.180 0.780 2.793", "H 0.049 1.858 1.397", "H 3.580 -0.014 2.024", "H 1.098 -2.075 0.074", "H 2.310 2.451 -2.542", "H 3.645 2.878 -0.591", "H 3.851 0.777 -1.756", "H -1.840 -3.496 -2.169", "H -0.417 0.005 -2.167", "H 0.718 -0.997 -1.304", "H -2.012 1.950 -0.290", "H -1.062 -3.195 -0.855", "H -0.700 -1.581 -2.093", "H 0.113 1.610 -1.154", "H -0.694 2.296 -2.310", "H 0.738 -4.403 0.170", "H -0.086 -3.707 1.269"]}, "run_times": ["search by a learned potential (OrbMol-v2) plus a model of solvation (37 atoms): 905 s on 32 vCPUs (AMD EPYC).", "convergence of saddles, with the descents to their ends, by B3LYP-D4 in C-PCM water, in PySCF, 6 runs (37 atoms): 864 to 1,330 s each on 16 vCPUs (AMD EPYC).", "relaxation of the lowest candidates by B3LYP-D4 in C-PCM water, in PySCF, 6 runs (37 atoms): 195 to 979 s each on 16 vCPUs (AMD EPYC, Intel Xeon).", "vibrations by B3LYP-D4 in C-PCM water, in PySCF, 10 runs (37 atoms): 1,015 to 2,196 s each on 32 vCPUs (AMD EPYC, Intel Xeon).", "def2-TZVPD single points in PySCF, in four functionals in SMD water, and in ωB97M-V also in C-PCM and a vacuum, 11 runs (37 atoms): 870 to 1,424 s each on 8 vCPUs (AMD EPYC, Intel Xeon).", "search by a learned potential (OrbMol-v2) plus a model of solvation, 6 runs (15 to 22 atoms): 93 to 392 s each on 16 vCPUs (AMD EPYC, Intel Xeon).", "relaxation of the lowest candidates by B3LYP-D4 in C-PCM water, in PySCF (22 atoms): 221 s on 8 vCPUs (AMD EPYC).", "vibrations by B3LYP-D4 in C-PCM water, in PySCF, 3 runs (18 to 22 atoms): 212 to 344 s each on 16 vCPUs (AMD EPYC, Intel Xeon).", "relaxation of the lowest candidates by B3LYP-D4 in C-PCM water, in PySCF, 9 runs (2 to 18 atoms): 12 to 267 s each on 4 vCPUs (AMD EPYC, Intel Xeon).", "vibrations by B3LYP-D4 in C-PCM water, in PySCF, 3 runs (2 to 15 atoms): 7 to 311 s each on 4 vCPUs (AMD EPYC).", "search by a learned potential (OrbMol-v2) plus a model of solvation, 2 runs (2 to 6 atoms): 11 to 18 s each on 4 vCPUs (AMD EPYC).", "def2-TZVPD single points in PySCF, in four functionals in SMD water, and in ωB97M-V also in C-PCM and a vacuum, 6 runs (2 to 22 atoms): 11 to 472 s each on 4 vCPUs (AMD EPYC, Intel Xeon)."]}